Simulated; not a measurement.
{"formula": "Bi2S3", "space_group": "C2/m", "property": "Seebeck coefficient against doping and temperature", "of": {"carriers": "holes"}, "method": {"name": "Boltzmann equation at a constant relaxation time, on r²SCAN's bands with spin–orbit coupling and without rVV10", "program": "The DFT code and BoltzTraP2 26.3.1", "known_error": "In our tests on 18 doped crystals with gaps under 1 eV in r²SCAN, it missed 76 measured coefficients by 24 μV/K in the median, and nine in ten by under 100. Our checks add no k-points between the lines that a note describes, so a value can occasionally be off by several times what they show, above all where many bands cross near an edge, as in a supercell."}, "notes": ["The undoped values hang on the gap, and the coefficient above all on the assumption that electrons and holes have the same relaxation time. At 300 K they hold only for a perfect crystal, since a real one's defects can outnumber so few carriers.", "Each mass is that of one parabolic band with as many holes and the same conductivity or Seebeck coefficient. Those are of the holes alone, and count the undoped crystal's own among them.", "The values without an axis are for grains of all orientations side by side. In so low a symmetry the axes are the conductivity's principal ones, which are found anew at each doping and temperature.", "While one sign of carrier conducts, the coefficient depends on how the relaxation time changes with energy, and not on its length. The second set of values has scattering in proportion to the density of states, which in doped crystals missed measurements by more, nearly always falling short, and sometimes had the wrong sign.", "The highest power factor is sought among the dopings of 10¹⁷ to 10²¹ per cm³ that give the coefficient the carriers' own sign, and leave the Fermi level within 0.5 eV of the gap.", "Doping only moves the Fermi level in the static crystal's bands, which is crude at 10²¹ per cm³. Phonon drag and polarons are left out, and whether the crystal can be so doped or so heated isn't calculated.", "The remaining notes are on the crystal's structure and ground state.", "The ground state's two gaps alone don't show whether spin–orbit coupling has inverted the bands.", "Without spin–orbit coupling, the gap in r²SCAN+rVV10 of a compound of Pb, Bi or Po can be far wider than the real one, as it is in PbTe and Bi₂Te₃.", "With spin–orbit coupling a gap in r²SCAN+rVV10 is usually too narrow, unless the bands are inverted, so it needn't be nearer the real one than the gap without."], "caution": "Some of these results are doubtful; see the notes after them.", "values": {"net_doping_per_cm3": [1e+18, 1e+19, 1e+20, 1e+21], "seebeck_coefficient_microvolt_per_K": {"300 K": [511, 314, 135, 47], "600 K": [37, 389, 222, 90], "900 K": [-131, 74, 274, 128]}, "seebeck_coefficient_with_scattering_by_density_of_states_microvolt_per_K": {"300 K": [466, 270, 87, -14], "600 K": [-322, 224, 155, 12], "900 K": [-246, -223, 142, 43]}, "seebeck_coefficient_by_axis_microvolt_per_K": {"best conducting": {"300 K": [499, 302, 123, 42], "600 K": [-10, 390, 206, 80], "900 K": [-320, 76, 267, 114]}, "second": {"300 K": [543, 346, 163, 45], "600 K": [38, 423, 249, 93], "900 K": [-69, 0, 295, 132]}, "third": {"300 K": [527, 330, 140, 78], "600 K": [110, 266, 236, 134], "900 K": [277, 152, 243, 182]}}, "conductivity_over_relaxation_time_1e18_per_ohm_m_s": {"300 K": [0.036, 0.36, 3.3, 21], "600 K": [0.083, 0.3, 2.7, 19], "900 K": [0.6, 0.54, 2.3, 17]}, "conductivity_over_relaxation_time_by_axis_1e18_per_ohm_m_s": {"best conducting": {"300 K": [0.077, 0.76, 6.5, 32], "600 K": [0.1, 0.55, 5.0, 29], "900 K": [0.95, 0.63, 3.8, 26]}, "second": {"300 K": [0.024, 0.25, 2.6, 25], "600 K": [0.08, 0.26, 2.6, 22], "900 K": [0.47, 0.52, 2.3, 19]}, "third": {"300 K": [0.0075, 0.075, 0.74, 5.1], "600 K": [0.066, 0.079, 0.64, 5.2], "900 K": [0.37, 0.47, 0.65, 5.4]}}, "undoped_seebeck_coefficient_microvolt_per_K": {"300 K": -352, "600 K": -201, "900 K": -150}, "undoped_seebeck_coefficient_with_scattering_by_density_of_states_microvolt_per_K": {"300 K": -668, "600 K": -351, "900 K": -244}, "undoped_seebeck_coefficient_by_axis_microvolt_per_K": {"best conducting": {"300 K": -669, "600 K": -420, "900 K": -320}, "second": {"300 K": 312, "600 K": -148, "900 K": -93}, "third": {"300 K": -372, "600 K": 266, "900 K": 260}}, "undoped_conductivity_over_relaxation_time_1e18_per_ohm_m_s": {"300 K": 0.00073, "600 K": 0.097, "900 K": 0.62}, "undoped_conductivity_over_relaxation_time_by_axis_1e18_per_ohm_m_s": {"best conducting": {"300 K": 0.0011, "600 K": 0.15, "900 K": 1.0}, "second": {"300 K": 0.00055, "600 K": 0.073, "900 K": 0.49}, "third": {"300 K": 0.00053, "600 K": 0.064, "900 K": 0.36}}, "undoped_carriers_of_each_sign_per_cm3": {"300 K": 5100000000000000.0, "600 K": 8.1e+17, "900 K": 6.3e+18}, "fermi_level_below_the_valence_band_top_eV": {"300 K": [-0.09, -0.03, 0.05, 0.23], "600 K": [-0.23, -0.12, 0.01, 0.21], "900 K": [-0.28, -0.23, -0.06, 0.17]}, "conductivity_mass_in_electron_masses": {"300 K": [0.78, 0.78, 0.85, 1.4], "600 K": [0.97, 0.98, 1.0, 1.5], "900 K": [1.2, 1.2, 1.3, 1.7]}, "seebeck_mass_in_electron_masses": {"300 K": [1.1, 1.1, 1.1, 1.6], "600 K": [1.2, 1.2, 1.2, 1.6], "900 K": [1.4, 1.4, 1.4, 1.6]}, "highest_power_factor_over_relaxation_time_1e10_W_per_m_K2_s": {"300 K": 6.0, "600 K": 16, "900 K": 28}, "doping_at_that_power_factor_per_cm3": {"300 K": 8e+19, "600 K": 4e+20, "900 K": 8e+20}, "seebeck_coefficient_at_that_power_factor_microvolt_per_K": {"300 K": 153, "600 K": 133, "900 K": 141}, "gap_of_these_bands_eV": 0.4}, "structure": {"cell": {"a": 17.387, "b": 4.026, "c": 11.217, "beta": 95.25}, "sites": [["Bi", "4i", 0.1507, 0, 0.467], ["Bi", "4i", 0.1637, 0, 0.0784], ["Bi", "4i", 0.4804, 0, 0.202], ["S", "2a", 0, 0, 0], ["S", "4i", 0.0321, 0, 0.6459], ["S", "4i", 0.2947, 0, 0.3913], ["S", "4i", 0.3234, 0, 0.0865], ["S", "4i", 0.3633, 0, 0.7447]], "relaxed_in": "r²SCAN+rVV10", "starting_structure": "a calculated one from the Alexandria database"}, "ground_state": {"method": "r²SCAN+rVV10", "program": "dft", "energy_above_hull_meV_per_atom": 32, "magnetic_order": "none"}, "notes_on_the_results": {"notes": ["The undoped crystal's own electrons and holes change the coefficient by 10 μV/K or more up to 10¹⁹ per cm³ at 600 K and up to 10²⁰ at 900 K, and the second set's often at heavier doping and lower temperature too. Those values, of which some even have their sign reversed, hang on the gap, and on giving electrons and holes the same relaxation time. r²SCAN usually makes a gap too narrow. HSE06 gives these bands a gap of 0.62 eV.", "The bands have a gap of 0.40 eV, against a gap of 0.92 eV without spin–orbit coupling.", "Within 0.3 eV of their top, the valence bands have maxima at Γ (one valley) and at a point near k = (0.47, 0.24, −0.5) (4 valleys, 0.20 eV lower). Here k is in the reciprocal axes of the conventional cell. Valleys with a barrier of under 15 meV between them count as one. Where two bands cross, the interpolation can make the crossing look like a valley.", "The sums count the calculated bands' states within 1.2 eV of the band edges, with BoltzTraP2's limit on the Fermi function's argument (fd._FD_XMAX) set to 60. For the second set, our script finds the mean squared velocity at each energy in bins of 0.005 meV, on up to eight randomly shifted k-meshes.", "BoltzTraP2 interpolated the bands from 1,246 k-points that symmetry leaves distinct, and misses further points near the edges by about 1 meV. The crystal's lattice planes lie up to 11.2 Å apart, so each k-point near a band edge was put on a line of 16 across the zone, at right angles to those planes. As a check, the sums were repeated with lines of half as many, and with a Fourier series that is smoother from one line to the next, each time with other random shifts. That changes the given tables of Seebeck coefficients and conductivities by 2% or less, with a coefficient's size taken as at least 86 μV/K and at most 500.", "The remaining notes are on the crystal's structure and ground state.", "The crystal lies 32 meV per atom above another structure of this formula, a measured one (COD 9003474) in space group Pnma."]}, "run_times": {"this_property": ["r²SCAN single point (15 atoms, 24 k-points): 10 s on 4 vCPUs (AMD EPYC).", "r²SCAN single point (15 atoms, 108 k-points): 7 s on 16 vCPUs (AMD EPYC).", "r²SCAN single point with band energies (15 atoms, 24 k-points, bands at 63 k-points): 10 s on 16 vCPUs (AMD EPYC).", "r²SCAN single point with band energies (15 atoms, 24 k-points, bands at 10 k-points): 13 s on 4 vCPUs (AMD EPYC).", "r²SCAN+SOC single point with band energies, 4 runs (15 atoms, 24 k-points): from 12 s (bands at 5 k-points) to 63 s (bands at 132 k-points) on 16 vCPUs (AMD EPYC), summing to 2.4 min.", "r²SCAN+SOC single point with band energies, 5 runs (15 atoms, 24 k-points): from 2.2 min to 4.1 min (both of those: bands at 201 k-points) on 16 vCPUs (Intel Xeon), summing to 15 min.", "BoltzTraP2, band interpolation and Boltzmann transport, 3 runs (15 atoms, 11 bands): from 56 s to 71 s (both of those: 1,246 irreducible k-points) on 4 vCPUs (Intel Xeon), summing to 3.2 min.", "BoltzTraP2, band interpolation and search for valleys (15 atoms, 11 bands, 246 irreducible k-points): 11 s on 4 vCPUs (AMD EPYC).", "Together these used 4.9 vCPU-hours."]}}